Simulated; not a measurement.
{"formula": "EuCu4P3", "space_group": "P4/mmm", "property": "magnetic ordering temperature, exchange couplings and magnons", "method": {"name": "r²SCAN+U (U = 5.4 eV on Eu) linear response, with a classical Monte Carlo", "program": "The DFT code and UppASD 6.0.2"}, "notes": ["These values belong to the calculated collinear order, which may well not be the real one, and another order would have others.", "The spins are turned slightly, with all the electrons free to relax, and the energy is mapped on E = −Σ J e·e over pairs of unit vectors, so a positive J favours parallel spins.", "The model leaves out anisotropy, which can hold a collinear order against a small gain.", "The Curie–Weiss temperature is much rougher than an ordering temperature, and can have the wrong sign where couplings compete.", "A coupling's neighbours are the number of such pairs that an atom of its first site has, on average.", "The remaining notes are on the crystal's structure and ground state.", "r²SCAN puts Eu's filled 4f levels too high, which narrows the gap of a compound of divalent Eu or closes it, and its volume can be 5% too small. It also binds trivalent Eu too weakly, by about 0.6 eV for each Eu atom beyond its usual error, in our test against measurement.", "r²SCAN can choose the wrong magnetic order in a metal."], "caution": "Some of these results are doubtful; see the notes after them.", "structure": {"cell": {"a": 4.011, "c": 7.426}, "sites": [["Eu", "1a", 0, 0, 0], ["Cu", "4i", 0, 0.5, 0.3255], ["P", "1b", 0, 0, 0.5], ["P", "2h", 0.5, 0.5, 0.1528]], "relaxed_in": "r²SCAN", "starting_structure": "a measured one from the Crystallography Open Database"}, "values": {"curie_temperature_K": null, "mean_field_temperature_K": null, "curie_weiss_temperature_K": 37, "model_keeps_the_order": false, "magnon_bandwidth_meV": null, "mean_spins_with_what_they_induce_μB": {"Eu": 6.88}, "chief_couplings": [{"pair": "Eu–Eu", "distance_Å": 4.01, "neighbours": 4, "J_meV": 1.93}, {"pair": "Eu–Eu", "distance_Å": 5.67, "neighbours": 4, "J_meV": 0.41}, {"pair": "Eu–Eu", "distance_Å": 7.43, "neighbours": 2, "J_meV": 0.65}, {"pair": "Eu–Eu", "distance_Å": 8.02, "neighbours": 4, "J_meV": 0.18}, {"pair": "Eu–Eu", "distance_Å": 8.44, "neighbours": 8, "J_meV": 0.1}, {"pair": "Eu–Eu", "distance_Å": 9.34, "neighbours": 8, "J_meV": 0.08}, {"pair": "Eu–Eu", "distance_Å": 11.34, "neighbours": 4, "J_meV": 0.11}]}, "ground_state": {"method": "r²SCAN", "program": "dft", "energy_above_hull_meV_per_atom": 0, "magnetic_order": "ferromagnetic"}, "notes_on_the_results": {"notes": ["Europium's couplings are weak, so they can be sensitive to the PAW data, to the U, and to the orbitals on which that acts, which here are orthogonalised pseudo-atomic ones.", "In this calculation it is a metal.", "All of one atom's couplings add up to: Eu +9.54 meV. The model fades them out between 12 and 24 Å, and each sum is of the faded ones, though the chief couplings are given whole. Couplings that aren't listed change these sums markedly.", "Cooled in UppASD, the model ends in a spiral or canted state, 0.77 meV per spin below this order. That gain is 13.9% of the cooled state's energy. In that state the Eu–Eu pairs at 4.01 Å that are parallel in this order have a mean cosine of +0.88, and the Eu–Eu pairs at 14.46 Å that are parallel in this order have a mean cosine of −0.04.", "In a classical Monte Carlo (UppASD) the cooled state orders at 27 K, against 43 K in mean field. Since that state isn't the collinear order that was calculated, neither of its temperatures is given as a value. Couplings from small turns may not hold so far from the calculated order, so they suggest only that turning some spins would lower it. In one direction the order has next to no stiffness, so the Monte Carlo's figure depends much on the shape of the sample that was simulated, and isn't given as a value.", "The response is on a k-mesh of 864 points, with a smearing of 0.1 eV.", "A metal's distant couplings converge slowly. In our test on 142 metals of up to 16 atoms, by the force theorem, a k-mesh 1.5 times as fine, with the couplings faded out by 36 Å, changed the mean-field temperature by a median 1%. It changed those stiffnesses and magnon speeds that we would give as values by a median 3%, and one in ten by over 14%, and it reversed the order's stability against small turns in 9 of the metals."]}, "run_times": {"this_property": ["r²SCAN+U single point (8 atoms, 128 k-points, spin-polarised, light settings): 10 s on 4 vCPUs (AMD EPYC).", "r²SCAN+U single point with exchange couplings (8 atoms, 864 k-points, spin-polarised): 7.8 min on 4 vCPUs (Intel Xeon).", "UppASD, classical Heisenberg Monte Carlo temperature scan with the model's ground state (1 spin and 237 couplings per cell, supercells of some thousands of spins): 9.6 min on 2 vCPUs (AMD EPYC).", "Together these used 51 vCPU-minutes."]}}